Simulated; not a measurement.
{"formula": "RbRu(HF2)F4", "space_group": "P1", "property": "band gap", "method": {"name": "HSE06, without phonons or spin–orbit coupling", "program": "dft", "known_error": "In our one test on a magnet of a 4d or 5d metal HSE06's gap was about 2 eV wider than the measured one, and in 44 magnetic insulators of 3d metals it missed by 0.7 eV on average."}, "notes": ["Whether the gap is direct is judged in the zone of the magnetic cell, which is twice as large as the crystal's primitive cell and folds its bands.", "Excitations within a partly filled d shell can absorb light far below this gap.", "The remaining notes are on the crystal's structure and ground state.", "r²SCAN can choose the wrong magnetic order, or give one to a crystal that really has none."], "caution": "The crystal's structure or ground state is in some doubt; see the notes after the results.", "values": {"band_gap_eV": 2.72, "gap_type": "direct", "least_direct_gap_eV": 2.72}, "structure": {"cell": {"a": 5.035, "b": 5.38, "c": 5.79, "alpha": 81.3, "beta": 83.8, "gamma": 62.48}, "sites": [["Rb", "1a", 0, 0, 0], ["Ru", "1a", 0.5387, 0.6166, 0.5256], ["H", "1a", 0.5315, 0.1225, 0.5228], ["F", "1a", 0.128, 0.8341, 0.4826], ["F", "1a", 0.4492, 0.4702, 0.835], ["F", "1a", 0.5382, 0.2961, 0.3917], ["F", "1a", 0.5344, 0.9389, 0.6587], ["F", "1a", 0.6173, 0.7673, 0.2147], ["F", "1a", 0.9445, 0.3999, 0.5761]], "relaxed_in": "r²SCAN", "starting_structure": "a calculated one from the Alexandria database"}, "ground_state": {"method": "r²SCAN", "program": "dft", "energy_above_hull_meV_per_atom": 32, "band_gap_eV": 0.87, "magnetic_order": "antiferromagnetic", "kind_of_order_is_decided_in_this_method": false}, "notes_on_the_results": {"notes": ["The remaining notes are on the crystal's structure and ground state.", "The magnetic order is undecided, since the lowest states are too close to rank with confidence.", "The gap depends on the order: in r²SCAN and on the same k-points, another state, with a net moment of 2.0 μB per formula unit, has a gap that is 0.12 eV narrower.", "The ground state leaves out spin–orbit coupling, which is strong on Ru, and can change or remove the moments, and with them the order and any gap."]}, "run_times": {"this_property": ["HSE06 single point with band energies (18 atoms, 24 k-points, bands at 4 k-points, spin-polarised): 57 s on 16 vCPUs (Intel Xeon)."]}}